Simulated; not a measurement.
{"formula": "Li3MnBr6", "space_group": "P2_1/c", "property": "orbital make-up of the electronic states", "method": {"name": "r²SCAN+U+rVV10 (U = 1.7 eV on Mn), with Löwdin's projections of the states", "program": "our DFT code", "known_error": "In our tests on eleven compounds of Cr to Ni, VASP's U, which acts on other orbitals than our DFT code's, gave the d states 1 to 9 points more of the valence edge, in one made the lowest empty state another band's, and moved the d states' centre up by up to 0.4 eV and the anion's p down by up to 0.6 in the five where those were compared, while another choice of orbitals often changes a share by 10 to 60% of itself."}, "notes": ["Our DFT code projects the states on free atoms' orbitals, made orthogonal by Löwdin's method, and our own script averages over energy, so counts and shares are approximate.", "A shell's centre is the mean energy of the middle 80% of its filled states, over all its element's atoms, and its marks are the means around their 10% and 90% points. Its count includes its share of the bonds, so a formally empty shell has one too.", "Energies are from the valence-band top, and states are counted down to −12 eV, or −17 for Br 4p. A shell may have gaps between its marks, so its centre is a mean and needn't be a level. Weight in a distant band can pull a mark far out, and the centre too.", "The U lowers the filled states of the shell that it acts on and raises the empty ones, so these figures depend on its size.", "The shares of the highest filled and the lowest empty state are means over any states that are degenerate with them. Those within 0.3 eV can differ, since a flatter band nearby can outweigh that state.", "The rest of the states lies in shells that aren't named, such as most elements' outer s, or in no orbital, as between the atoms. Most metals' empty p shells aren't projected on, so their neighbours' counts and shares take in part of that weight.", "These states are calculated without spin–orbit coupling, which would split Br 4p.", "The remaining notes are on the crystal's structure and ground state.", "In our tests on five chlorides and bromides, the gap in r²SCAN with a U was up to 1.5 eV too narrow.", "r²SCAN+U+rVV10 can choose the wrong magnetic order, or give one to a crystal that really has none."], "caution": "The crystal's structure or ground state is in some doubt; see the notes after the results.", "values": {"filled_shells": {"Mn 3d": {"electrons_per_atom": 5.1, "centre_eV": -3.74, "lower_mark_eV": -4.5, "upper_mark_eV": -1.6}, "Br 4p": {"electrons_per_atom": 5.6, "centre_eV": -1.63, "lower_mark_eV": -3.4, "upper_mark_eV": -0.4}}, "shares_within_0.3_eV_of_the_valence_band_top_percent": {"Br 4p": 93, "Mn 3d": 6, "the rest": 1}, "shares_within_0.3_eV_of_the_conduction_band_bottom_percent": {"Br 4p": 71, "Mn 3d": 26, "the rest": 2}, "shares_of_the_highest_filled_state_percent": {"Br 4p": 88, "Mn 3d": 11, "the rest": 1}, "shares_of_the_lowest_empty_state_percent": {"Br 4p": 70, "Mn 3d": 28, "the rest": 2}, "other_spins_edge_below_the_valence_band_top_eV": 0.15, "other_spins_edge_above_the_conduction_band_bottom_eV": 2.77, "top_and_bottom_have_opposite_spins": false}, "structure": {"cell": {"a": 6.5, "b": 7.207, "c": 11.665, "beta": 118.95}, "sites": [["Li", "2a", 0, 0, 0], ["Li", "4e", 0.1461, 0.1193, 0.6722], ["Mn", "2d", 0.5, 0, 0.5], ["Br", "4e", 0.1088, 0.0502, 0.2491], ["Br", "4e", 0.2468, 0.6758, 0.0692], ["Br", "4e", 0.4023, 0.2081, 0.0736]], "relaxed_in": "r²SCAN+U+rVV10 (U = 1.7 eV on Mn)", "starting_structure": "a calculated one from the Alexandria database"}, "ground_state": {"method": "r²SCAN+U+rVV10", "program": "our DFT code", "energy_above_hull_meV_per_atom": 77, "magnetic_order": "ferromagnetic", "kind_of_order_is_decided_in_this_method": false}, "notes_on_the_results": {"notes": ["The remaining notes are on the crystal's structure and ground state.", "The magnetic order is undecided, since the lowest states are too close to rank with confidence.", "The electrons with a U may settle in several states, and this is the lowest that a search found in this cell."]}, "run_times": {"this_property": ["Our DFT code, r²SCAN+U+rVV10 single point with density of states (20 atoms, 60 k-points, 432-point k-mesh for the density of states, spin-polarised): 2.0 min on 16 vCPUs (Intel Xeon)."]}}